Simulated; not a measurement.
{"formula": "RbCuScS3", "space_group": "Cmcm", "property": "electric field gradients and quadrupole couplings", "method": {"name": "r²SCAN", "program": "dft", "known_error": "In our tests on 74 crystals, none a known magnet or with a U, 83 quadrupole couplings lay typically 10% from the measured ones, but small ones can be far off, and in four salts with nearly degenerate d orbitals Fe's Mössbauer splittings were mostly 1.6 to 3 times too large."}, "notes": ["The gradients are for atoms at rest. Vzz is the tensor's principal value of largest size. A coupling is the size of eQVzz/h, for the isotope's tabulated quadrupole moment Q (Stone, IAEA, INDC(NDS)-0833, 2021). A site's number counts its element's sites in the structure's order.", "The gradients are those of the magnetic state, whose order, uneven filling of the orbitals or slight distortion can give a site a gradient or an asymmetry that the structure's symmetry forbids. Where it makes a site's atoms differ, the largest is given. An NQR line leaves out the hyperfine field of that order, which would split it.", "The remaining notes are on the crystal's structure and ground state.", "r²SCAN can give a metal moments that are too large, or that the real one lacks, and can choose the wrong order."], "caution": "Some of these results are doubtful; see the notes after them.", "structure": {"cell": {"a": 3.78, "b": 14.508, "c": 10.047}, "sites": [["Rb", "4c", 0, 0.2595, 0.25], ["Cu", "4c", 0, 0.5411, 0.25], ["Sc", "4a", 0, 0, 0], ["S", "4c", 0, 0.9524, 0.25], ["S", "8f", 0, 0.3835, 0.5528]], "relaxed_in": "r²SCAN", "starting_structure": "a calculated one from the Alexandria database"}, "values": {"sites": {"Rb": {"Vzz_1e21_V_per_m2": 4.16, "asymmetry": 0.23, "isotope": "87Rb", "quadrupole_coupling_size_MHz": 13.4, "highest_NQR_line_MHz": 6.78}, "Cu": {"Vzz_1e21_V_per_m2": 4.11, "asymmetry": 0.12, "Vzz_axis": "along a", "isotope": "63Cu", "quadrupole_coupling_size_MHz": 21.9, "highest_NQR_line_MHz": 11.0}, "Sc": {"Vzz_1e21_V_per_m2": 1.82, "asymmetry": 0.3, "isotope": "45Sc", "quadrupole_coupling_size_MHz": 9.66, "highest_NQR_line_MHz": 2.05}, "S1": {"Vzz_1e21_V_per_m2": -4.22, "asymmetry": 0.94, "isotope": "33S", "quadrupole_coupling_size_MHz": 7.07, "highest_NQR_line_MHz": 4.03}, "S2": {"Vzz_1e21_V_per_m2": 4.69, "asymmetry": 0.41, "isotope": "33S", "quadrupole_coupling_size_MHz": 7.87, "highest_NQR_line_MHz": 4.04}}}, "ground_state": {"method": "r²SCAN", "program": "dft", "energy_above_hull_meV_per_atom": 29, "magnetic_order": "antiferromagnetic"}, "notes_on_the_results": {"notes": ["By Löwdin's projections, Cu's d orbitals hold 9.58 electrons, and dxy + dx²−y² − (dxz + dyz)/2 − dz² is +0.07, with z along the axis of Vzz. These counts move charge from anions to cations, so they compare only between sites with like neighbours, and to about 0.03 electron. A positive imbalance makes Vzz more positive, but uneven p orbitals, which aren't counted, often outweigh it.", "At Rb, Sc, S1 and S2, a coarser mesh of k-points may change the gradient by up to a quarter, or by 0.04 × 10²¹ V/m² where it is small.", "Where the asymmetry is near 1, Vzz's sign and axis say little."]}, "run_times": {"this_property": ["r²SCAN single point with electric field gradients, 2 runs (24 atoms, spin-polarised): 70 s (168 k-points) and 93 s (360 k-points) on 16 vCPUs (Intel Xeon).", "r²SCAN single point (24 atoms, 216 k-points, spin-polarised): 2.3 min on 16 vCPUs (Intel Xeon).", "Together these used 80 vCPU-minutes."]}}